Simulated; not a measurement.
{"material": "amorphous Hf₆₈Si₃₂ oxide", "nominal_atomic_percent": {"Hf": 22.67, "O": 66.67, "Si": 10.67}, "how_its_cells_were_made": "The learned potential PET-MAD-S 1.6 cooled 6 melts of about 102 atoms (starting temperature 4300 to 4400 K) at 94 to 98 K/ps, with its pressure corrected to DFT's, to 45% of their starting temperature, and then to 300 K in a few ps. VASP, in r²SCAN+rVV10 without spin, then relaxed each glass's atoms and volume at 0 K. Springs kept the hot anions from pairing. So fast a quench leaves more disorder than a real glass has, and the composition may really crystallise or unmix.", "cells": 6, "density": {"method": "The volume that VASP's r²SCAN+rVV10 gave after the learned potential's quench.", "known_error": "It was 4% from the measured density (root mean square) in 45 oxide glasses and dense films.", "g_per_cm3": 7.03}, "thermal_conductivity": {"method": "Calculated by the harmonic theory of Allen and Feldman, in r²SCAN+rVV10 without spin, by our plane-wave PAW DFT code. That relaxed each cell's atoms again at its volume, to 0.003 eV/Å, and found its force constants by perturbation theory, at 500 eV and Γ. They were interpolated to 4×4×4 wavevectors, with the long-ranged forces of the Born charges. A mode's diffusivity sums its couplings to the others by the heat flux, and we gave that sum's delta function a Gaussian's standard deviation of 1.2 to 1.3 meV, which is four spacings of the lower half of the modes. The modes have Bose–Einstein statistics, and the structure is frozen at every temperature. Anharmonicity, the long free paths of sound waves, any electrons' heat and a film's interfaces are left out.", "known_error": "It usually reads low, and it failed its check on films. For about 55 bulk oxide glasses at room temperature, it gave a median 0.8 of the measured value, and 0.65 to 1.1 for eight in ten. About a quarter of those were measured as diffusivities, which we multiplied by our own heat capacities. For 19 oxide and nitride films the median was 0.8 too, but that range was 0.5 to 1.6, and it predicted the changes between one laboratory's films no better than assuming none. In–Zn and In–Ga–Zn oxides read 0.45 to 0.75, and no oxide of Hf or Zr could be checked. Other temperatures are nearly unchecked, and the cold values can be much lower still, as Si₃N₄'s was at 100 K.", "numerical_tests": "In tests on three to fourteen oxide cells each, other k-points, a higher cutoff or HSE06 moved the value at 300 K by under 2%. Twice the atoms moved Al₂O₃'s by 2%, and SiO₂'s by −1 ± 8%. VASP's force constants, with our own sum, agreed within 3% in two cells.", "at_300_k_w_per_m_k": 0.687, "its_standard_error_over_the_cells": 0.01, "by_cell_at_300_k_w_per_m_k": {"1": 0.683, "2": 0.687, "3": 0.702, "4": 0.72, "5": 0.628, "6": 0.703}, "thermal_diffusivity_at_300_k_mm2_per_s": 0.301, "by_temperature_w_per_m_k": {"100 K": 0.35, "150 K": 0.474, "200 K": 0.567, "250 K": 0.636, "300 K": 0.687, "400 K": 0.754, "500 K": 0.793, "600 K": 0.818}}, "minimum_thermal_conductivity": {"method": "Cahill and Pohl's formula, for comparison, with the speeds of sound from Voigt's averages of VASP's r²SCAN+rVV10 elastic constants. For those a learned potential proposed how the ions follow a strain.", "known_error": "For about 75 oxides and nitrides, the value at 300 K was a median 1.0 times the measured one, and 0.7 to 1.6 for eight in ten. Such cells' Young's moduli average about a fifth under the measured ones, so the speeds are probably a tenth low.", "longitudinal_and_transverse_speeds_km_per_s": [4.73, 2.56], "at_300_k_w_per_m_k": 0.9, "at_high_temperature_w_per_m_k": 1.0}, "thermodynamics": {"method": "Our harmonic sums over the same r²SCAN+rVV10 modes of our DFT code, at constant volume.", "known_error": "They weren't checked against measurements. They leave out anharmonicity, expansion, the glass transition and the configurational entropy.", "heat_capacity_j_per_g_k": {"100 K": 0.133, "150 K": 0.199, "200 K": 0.251, "250 K": 0.292, "300 K": 0.324, "400 K": 0.368, "500 K": 0.395, "600 K": 0.412}, "vibrational_entropy_at_300_k_j_per_k_and_mole_of_atoms": 18.5, "zero_point_energy_mev_per_atom": 79.1}, "vibrations": {"method": "Our sums over the same harmonic r²SCAN+rVV10 modes and Allen–Feldman diffusivities of our DFT code, with the cells pooled. A participation ratio is 1 where all atoms share a mode's energy equally.", "known_error": "They weren't checked against measurements. In four cells of various glasses, VASP's wavenumbers agreed within about 5 cm⁻¹ (root mean square). So small a cell describes the lowest band poorly, and overstates a localised mode's participation ratio.", "columns": ["per cent of the modes", "their mean diffusivity in mm²/s", "per cent of the conductivity at 300 K", "their mean participation ratio at Γ", "per cent of the infrared intensity at Γ, by the Born charges of every cell"], "by_wavenumber_per_cm": {"0 to 100": [9.2, 0.529, 22.8, 0.21, 0.7], "100 to 200": [16.9, 0.345, 26.3, 0.3, 3.7], "200 to 300": [14.0, 0.253, 14.8, 0.36, 10.0], "300 to 400": [13.0, 0.252, 12.3, 0.33, 14.5], "400 to 500": [11.9, 0.249, 9.7, 0.3, 15.7], "500 to 600": [10.9, 0.238, 7.1, 0.28, 14.0], "600 to 700": [6.3, 0.269, 3.8, 0.22, 7.5], "700 to 800": [4.9, 0.157, 1.4, 0.15, 5.7], "800 to 900": [3.8, 0.112, 0.6, 0.1, 7.3], "900 to 1000": [4.8, 0.122, 0.6, 0.11, 9.6], "1000 to 1100": [3.2, 0.187, 0.5, 0.08, 8.1], "1100 to 1200": [1.0, 0.128, 0.1, 0.04, 3.3]}}, "dielectric_response": {"method": "Perturbation theory in r²SCAN+rVV10 by our DFT code, on a shifted 2×2×2 mesh, with the ions' part from the harmonic modes at Γ. One soft mode can dominate that part in a cell, so these are medians over every cell.", "known_error": "These weren't themselves checked against measurements. In 356 oxide cells both constants were a median 2% above those of a method in VASP, whose static constant erred by about 25% against measured oxides. That one was 1.6 to 1.8 times too high for five of nine films with much La or Zr, and only 0.4 to 0.6 of the four highest measured constants, those of Nb₂O₅, SrTa₂O₆, LaLuO₃ and a bismuth borate.", "electronic_dielectric_constant": 3.64, "static_dielectric_constant": 13.6, "mean_born_charges_e": {"Hf": 4.82, "O": -2.19, "Si": 3.52}}, "run_times": ["r²SCAN+rVV10 relaxation, perturbation theory with a field and Allen–Feldman sums in our DFT code, 6 runs (99 to 102 atoms): 590 to 845 s each on 16 vCPUs (AMD EPYC)."]}